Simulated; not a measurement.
{"formula": "LiSn(NH2)3", "space_group": "P2_1/c", "property": "electronic permittivity and Born charges", "method": {"name": "HSE06 perturbation theory, with the ions held, on the structure from r²SCAN+rVV10", "program": "dft", "known_error": "In our tests of HSE06 on 19 crystals without moments, the electronic permittivity was typically 2% from the measured one, and at worst 35% too low, but no tested crystal was molecular or hydrogen-bonded."}, "notes": ["The indices and the reflectance, at normal incidence, hold well below the gap and above the vibrations, and the polarisability is by Clausius and Mossotti's relation. A single permittivity is a mean over directions, and the single index and the reflectance follow from the mean electronic permittivity. The principal indices are listed lowest first, and the birefringence is their spread.", "Tensors have x along a and y in the plane of a and b, and a Born tensor is that of the atom at its site's listed position, with a row for each direction of the field. An element's sites are numbered in the structure's order.", "The structure's stability wasn't tested in HSE06.", "The values leave out spin–orbit coupling.", "The remaining notes are on the crystal's structure and ground state.", "The gap in r²SCAN+rVV10 is typically 20 to 30% too narrow, by our tests."], "caution": "Some of these results are doubtful; see the notes after them.", "values": {"electronic_permittivity": 3.22, "refractive_index": 1.79, "principal_refractive_indices": [1.776, 1.795, 1.808], "birefringence": 0.032, "reflectance_below_the_gap": 0.081, "electronic_polarisability_Å3_per_formula_unit": 11.7, "electronic_permittivity_tensor": [[3.23, 0, 0.02], [0, 3.15, 0], [0.02, 0, 3.26]], "born_charges_e": [{"site": "Li", "mean": 0.97, "tensor": [[0.96, -0.13, -0.02], [-0.07, 0.92, -0.2], [-0.04, -0.09, 1.03]]}, {"site": "Sn", "mean": 1.72, "tensor": [[1.8, -0.05, -0.03], [-0.07, 1.79, 0.09], [-0.06, 0.18, 1.57]]}, {"site": "N1", "mean": -1.28, "tensor": [[-1.46, -0.51, -0.46], [-0.23, -1.19, -0.11], [-0.61, -0.4, -1.19]]}, {"site": "N2", "mean": -1.23, "tensor": [[-1.4, 0.12, 0.44], [0.02, -0.94, 0.07], [0.75, -0.22, -1.35]]}, {"site": "N3", "mean": -1.29, "tensor": [[-1.11, 0.47, -0.02], [0.13, -1.82, -0.31], [-0.03, -0.25, -0.94]]}, {"site": "H1", "mean": 0.13, "tensor": [[0.26, -0.06, 0.05], [-0.03, 0.09, 0.05], [0.04, 0.04, 0.05]]}, {"site": "H2", "mean": 0.14, "tensor": [[-0.04, 0.07, 0.05], [0.03, 0.36, 0], [0.02, -0.03, 0.1]]}, {"site": "H3", "mean": 0.23, "tensor": [[0.22, 0.09, 0], [0.09, 0.19, 0.1], [-0.07, 0.15, 0.29]]}, {"site": "H4", "mean": 0.13, "tensor": [[0.23, -0.07, 0.14], [-0.05, 0.09, -0.11], [0.1, -0.08, 0.06]]}, {"site": "H5", "mean": 0.26, "tensor": [[0.31, -0.11, -0.06], [-0.15, 0.2, 0.04], [-0.01, 0, 0.25]]}, {"site": "H6", "mean": 0.21, "tensor": [[0.22, 0.02, -0.08], [0.02, 0.3, -0.12], [-0.1, -0.21, 0.12]]}]}, "structure": {"cell": {"a": 7.978, "b": 7.034, "c": 11.637, "beta": 134.88}, "sites": [["Li", "4e", 0.122, 0.012, 0.4703], ["Sn", "4e", 0.2041, 0.6451, 0.7275], ["N", "4e", 0.1617, 0.2226, 0.9267], ["N", "4e", 0.2511, 0.6978, 0.9307], ["N", "4e", 0.2537, 0.5589, 0.1974], ["H", "4e", 0.1969, 0.6679, 0.4245], ["H", "4e", 0.2078, 0.2171, 0.8647], ["H", "4e", 0.2753, 0.1362, 0.0245], ["H", "4e", 0.2891, 0.0191, 0.7863], ["H", "4e", 0.4072, 0.5486, 0.2256], ["H", "4e", 0.4267, 0.6944, 1.0355]], "relaxed_in": "r²SCAN+rVV10", "starting_structure": "a calculated one from the Materials Project"}, "ground_state": {"method": "r²SCAN+rVV10", "program": "dft", "energy_above_hull_meV_per_atom": 0, "magnetic_order": "none"}, "notes_on_the_results": {"notes": ["Those differ slightly, which adds to the error of any difference between the runs, and can by itself fail a check.", "The field's k-mesh was a little too coarse. So HSE06's response is corrected by two thirds of the change that r²SCAN shows from that mesh to a converged one, since HSE06's electronic permittivity changed by about that share in our tests. Uncorrected, the mean electronic permittivity is 3.18.", "Light that passes straight through the layers has indices of 1.776 and 1.796, which differ by 0.021."]}, "run_times": {"this_property": ["HSE06 single point (44 atoms, 8 k-points): 15 s on 16 vCPUs (AMD EPYC).", "HSE06 DFPT permittivity and Born charges with their ground state (44 atoms, 8 k-points): 13 min on 16 vCPUs (Intel Xeon).", "r²SCAN DFPT permittivity and Born charges with their ground state (44 atoms, 8 k-points): 71 s on 16 vCPUs (AMD EPYC).", "r²SCAN DFPT permittivity and Born charges with their ground state (44 atoms, 24 k-points, further k-points of its own for the field's response): 32 s on 16 vCPUs (AMD EPYC).", "Together these used 4.0 vCPU-hours."]}}